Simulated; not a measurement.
{"formula": "Ba3YInS6", "space_group": "R-3c", "property": "spin–orbit splittings at the band edges", "method": {"name": "r²SCAN with spin–orbit coupling", "program": "dft", "known_error": "In our tests on 11 semiconductors with no atom heavier than tellurium, r²SCAN's split-off energies were typically 5% under the measured ones (in Carrier and Wei, arXiv:cond-mat/0403409), while its gaps are usually too narrow, and its spin splittings have had only one test against measurement (Sakano et al., arXiv:1205.3005)."}, "notes": ["The bands, and so the gap, were made self-consistent with spin–orbit coupling, with no atom moved.", "The crystal has an inversion, which with time reversal keeps every level twofold, so no band's spins are split.", "Coordinates of k are in the reciprocal axes of the conventional cell.", "The remaining notes are on the crystal's structure and ground state.", "The gap in r²SCAN+rVV10 is typically 20 to 30% too narrow, by our tests."], "values": {"r²SCAN_gap_without_the_coupling_eV": 2.94, "r²SCAN_gap_with_the_coupling_eV": 2.94, "valence_top_at": "zone-boundary point k = (0.5, 0.5, 0)", "conduction_bottom_at": "Γ", "valence_spin_splitting_meV": 0, "valence_spin_splitting_coefficient_α_eV_Å": 0, "conduction_spin_splitting_meV": 0, "conduction_spin_splitting_coefficient_α_eV_Å": 0}, "structure": {"cell": {"a": 12.099, "c": 13.781}, "sites": [["Ba", "18e", 0.3812, 0, 0.25], ["Y", "6a", 0, 0, 0.25], ["In", "6b", 0, 0, 0], ["S", "36f", 0.0277, 0.1836, 0.3826]], "relaxed_in": "r²SCAN+rVV10", "starting_structure": "a guess, made by putting other elements into another crystal's structure, and relaxing or resizing it with learned potentials"}, "ground_state": {"method": "r²SCAN+rVV10", "program": "dft", "energy_above_hull_meV_per_atom": 0, "magnetic_order": "none"}, "notes_on_the_results": {"notes": ["Without the coupling, neither edge is a threefold level that lies clear of the other bands, so no split-off energy is given."]}, "run_times": {"this_property": ["r²SCAN single point, 2 runs (22 atoms): 16 s (3×3×3 k-mesh) and 26 s (80 k-points) on 4 vCPUs (AMD EPYC).", "r²SCAN single point with band energies (22 atoms, 3×3×3 k-mesh, bands at 27 k-points): 17 s on 16 vCPUs (AMD EPYC).", "r²SCAN single point with band energies (22 atoms, 3×3×3 k-mesh, bands at 9 k-points): 17 s on 4 vCPUs (AMD EPYC).", "r²SCAN+SOC single point with band energies (22 atoms, 3×3×3 k-mesh, with a search for the band edges over many further k-points): 25 s on 16 vCPUs (AMD EPYC).", "Together these used 15 vCPU-minutes."]}}